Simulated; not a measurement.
{"series": "Capture at the (+1/0) level of Mg_Ga in wurtzite GaN, alone and with a neighbouring defect", "what_changes": "the neighbour", "about": "These values are gathered from the members' own records, and the series may have further members that aren't given here. A pair of members is compared in the methods that have both. The methods disagree on it if two put it in opposite orders, each by more than any stated margin, and it's otherwise too close to tell if one is within that margin. Signs are counted likewise. A percentage is null where the mean size is within the margin. Agreement between methods doesn't show that they're right.", "quantities": [{"quantity": "the level above the valence band, in eV", "methods_and_checks": ["DFT, in supercells of 120 to 224 sites, with the screened hybrid HSE06, r²SCAN with 1/ε∞ of exact exchange (DD-r²SCAN), the middle-range hybrid HISS and plain r²SCAN. Each has its own band edges and its own curves, along the line between the two charges' minima. A small v is a vacancy. HSE06's levels passed their lab check, missing 55 measured ones, mostly in Si, Ge and GaN, by 0.13 eV on average (10% of the gap), while HISS's and r²SCAN's failed it. HSE06's differences within a host missed by 0.14 eV, nearly their own mean size, its only three in oxides were about 0.4 eV too shallow, and no gate oxide or silicon nitride was checked."], "members": [{"member": "Mg_Ga–v_Ga", "note": "Its own record has further notes.", "DD-r²SCAN": 1.36, "HISS": 1.51, "r²SCAN": 0.6}, {"member": "Mg_Ga–v_N", "note": "+1 is never the stable charge.", "HISS": 1.25, "r²SCAN": 0.25}, {"member": "Li_Ga–Mg_Ga", "note": "Its own record has further notes. The search for starts, in HSE06 or r²SCAN, met a state well under its own lowest Li_Ga–Mg_Ga(+1), at this charge or another, in which the host had rearranged further or another defect had formed. That state wasn't taken as a start.", "DD-r²SCAN": 0.8, "HISS": 0.92, "r²SCAN": 0.03}, {"member": "Be_Ga–Mg_Ga", "note": "0 is never the stable charge. Its own record has further notes. It's outside the gap in r²SCAN.", "HISS": 0.85, "r²SCAN": -0.1}, {"member": "Mg_Ga–P_N", "note": "+1 is never the stable charge. It's outside the gap in r²SCAN.", "HISS": 0.25, "r²SCAN": -0.05}, {"member": "Mg_Ga–Mn_Ga", "DD-r²SCAN": 1.0, "r²SCAN": 0.79}, {"member": "As_N–Mg_Ga", "note": "+1 is never the stable charge. Its own record has further notes. It's outside the gap in r²SCAN.", "DD-r²SCAN": 0.49, "HISS": 0.66}]}, {"quantity": "the mean of the two charges' relaxation energies, in eV", "methods_and_checks": ["DFT, in supercells of 120 to 224 sites, with the screened hybrid HSE06, r²SCAN with 1/ε∞ of exact exchange (DD-r²SCAN), the middle-range hybrid HISS and plain r²SCAN. Each has its own band edges and its own curves, along the line between the two charges' minima. A small v is a vacancy. These missed their lab check: 20 in HSE06, mostly in GaN, were too large by 0.17 eV on average (53% of their mean), as an offset and not a factor, though changes within a host were good to 28%."], "members": [{"member": "Mg_Ga–v_Ga", "note": "Its own record has further notes.", "DD-r²SCAN": 0.66, "r²SCAN": 0.44}, {"member": "Mg_Ga–v_N", "note": "+1 is never the stable charge. r²SCAN's rests on an extended curve.", "DD-r²SCAN": 0.93, "r²SCAN": 0.79}, {"member": "Li_Ga–Mg_Ga", "note": "Its own record has further notes. HSE06's, DD-r²SCAN's and r²SCAN's rest on an extended curve.", "DD-r²SCAN": 1.0, "HISS": 1.12, "r²SCAN": 0.79}, {"member": "Be_Ga–Mg_Ga", "note": "0 is never the stable charge. Its own record has further notes. HSE06's, DD-r²SCAN's and r²SCAN's rest on an extended curve.", "DD-r²SCAN": 1.15, "HISS": 1.25}, {"member": "Mg_Ga–P_N", "note": "+1 is never the stable charge. HSE06's, DD-r²SCAN's and HISS's rest on an extended curve.", "DD-r²SCAN": 0.34, "HISS": 0.47, "r²SCAN": 0.2}, {"member": "Mg_Ga–Mn_Ga", "DD-r²SCAN": 0.69, "HISS": 0.73, "r²SCAN": 0.61}, {"member": "As_N–Mg_Ga", "note": "+1 is never the stable charge. Its own record has further notes.", "DD-r²SCAN": 1.43, "HISS": 1.73}]}, {"quantity": "the classical barrier to capturing an electron, in eV, where the level is in the gap and the curves give one under 2.5", "methods_and_checks": ["DFT, in supercells of 120 to 224 sites, with the screened hybrid HSE06, r²SCAN with 1/ε∞ of exact exchange (DD-r²SCAN), the middle-range hybrid HISS and plain r²SCAN. Each has its own band edges and its own curves, along the line between the two charges' minima. A small v is a vacancy. These missed their lab check: half of 16 in HSE06 were 0.12 to 2.3 eV where the measured activation energy is under 0.09, so a high one doesn't show that the real capture is slow."], "members": [{"member": "Mg_Ga–v_Ga", "note": "Its own record has further notes."}, {"member": "Mg_Ga–v_N", "note": "+1 is never the stable charge."}, {"member": "Li_Ga–Mg_Ga", "note": "Its own record has further notes."}, {"member": "Be_Ga–Mg_Ga", "note": "0 is never the stable charge. Its own record has further notes."}, {"member": "Mg_Ga–P_N", "note": "+1 is never the stable charge. HSE06's is over 2.5."}, {"member": "Mg_Ga–Mn_Ga", "note": "HSE06's, DD-r²SCAN's, HISS's and r²SCAN's rest on an extended curve."}, {"member": "As_N–Mg_Ga", "note": "+1 is never the stable charge. Its own record has further notes. HSE06's, DD-r²SCAN's and HISS's rest on an extended curve."}]}, {"quantity": "the classical barrier to capturing a hole, in eV, where the level is in the gap and the curves give one under 2.5", "methods_and_checks": ["DFT, in supercells of 120 to 224 sites, with the screened hybrid HSE06, r²SCAN with 1/ε∞ of exact exchange (DD-r²SCAN), the middle-range hybrid HISS and plain r²SCAN. Each has its own band edges and its own curves, along the line between the two charges' minima. A small v is a vacancy. These missed their lab check: half of 16 in HSE06 were 0.12 to 2.3 eV where the measured activation energy is under 0.09, so a high one doesn't show that the real capture is slow."], "members": [{"member": "Mg_Ga–v_Ga", "note": "Its own record has further notes. HSE06's is not found, as the level stops moving. HISS's and r²SCAN's rest on an extended curve. In HSE06 the carrier moves to other atoms on the way to the valence band, and the curves follow it.", "r²SCAN": 0.04}, {"member": "Mg_Ga–v_N", "note": "+1 is never the stable charge. DD-r²SCAN's and HISS's rest on an extended curve.", "DD-r²SCAN": 0.01, "HISS": 0.02, "r²SCAN": 0.09}, {"member": "Li_Ga–Mg_Ga", "note": "Its own record has further notes. HSE06's, DD-r²SCAN's and r²SCAN's rest on an extended curve.", "DD-r²SCAN": 0.01, "HISS": 0.01}, {"member": "Be_Ga–Mg_Ga", "note": "0 is never the stable charge. Its own record has further notes. DD-r²SCAN's rests on an extended curve.", "DD-r²SCAN": 0.05, "HISS": 0.04}, {"member": "Mg_Ga–P_N", "note": "+1 is never the stable charge. HSE06's, DD-r²SCAN's and HISS's rest on an extended curve.", "DD-r²SCAN": 0.0, "HISS": 0.02}, {"member": "Mg_Ga–Mn_Ga", "note": "r²SCAN's rests on an extended curve.", "DD-r²SCAN": 0.08, "HISS": 0.02, "r²SCAN": 0.02}, {"member": "As_N–Mg_Ga", "note": "+1 is never the stable charge. Its own record has further notes.", "DD-r²SCAN": 0.01, "HISS": 0.0}]}]}